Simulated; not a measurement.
{"formula": "Li(O2)4", "space_group": "R-3m", "property": "relaxed structure and formation energy", "method": {"name": "r²SCAN", "program": "dft", "known_error": "On oxides and halides in our tests, it missed measured formation enthalpies by 0.07 eV per atom and volumes by 1% on average. Its competing phases and elements may have used one too. Put on one zero, their energies agreed within 0.13 meV per atom in nine of ten, but about one magnetic run in fifty ended in another state."}, "notes": ["A learned potential took the relaxation's first steps, and DFT finished it. No distortion of lower symmetry was looked for, except any that an order of spins or orbitals brings, so the crystal may be unstable against one.", "The hull is built from a list of measured and predicted phases of these elements, in the same method. Most of those were relaxed by a learned potential and then loosely by DFT, which in a few left the potential's cell as it was.", "A label such as O1 counts that element's sites, in the structure's order.", "The formation energy is relative to bcc Li and O₂ molecules.", "r²SCAN can give a metal moments that are too large, or that the real one lacks, and can choose the wrong order."], "caution": "Some of these results are doubtful; see the notes after them.", "values": {"formation_energy_eV_per_atom": -0.306, "energy_above_hull_meV_per_atom": 56, "cohesive_energy_eV_per_atom": 3.01, "band_gap_eV": 0.0, "states_at_fermi_level_per_eV_per_atom": 0.03, "unenhanced_sommerfeld_coefficient_mJ_per_K2_per_mol_of_atoms": 0.07, "density_g_per_cm3": 2.05, "volume_Å3_per_atom": 12.13, "magnetic_order": "ferrimagnetic", "kind_of_order_is_decided_in_this_method": false, "net_moment_μB_per_formula_unit": 3.0, "dimensions_of_bonding": 3, "is_polar": false, "nearest_neighbours_Å": {"O–O": 1.2, "Li–O": 2.1}, "neighbours": {"Li": "6 O at 2.10 Å [LiO₆ octahedron, angles 87 to 93°]", "O1": "1 O at 1.20 Å", "O2": "1 O at 1.24 Å and 1 Li at 2.10 Å"}, "lowest_mixture_of_other_formulas": [{"formula": "O2", "space_group": "C2/m", "share_of_atoms": 0.778, "formation_energy_eV_per_atom": -0.028, "structure_is_from": "the Materials Project"}, {"formula": "Li2O2", "space_group": "P6_3/mmc", "share_of_atoms": 0.222, "formation_energy_eV_per_atom": -1.528, "structure_is_from": "the Materials Project"}], "energy_above_that_mixture_meV_per_atom": 56}, "structure": {"cell": {"a": 5.764, "c": 11.387}, "sites": [["Li", "3a", 0, 0, 0], ["O", "6c", 0, 0, 0.4472], ["O", "18h", 0.1661, 0.8339, 0.7789]], "relaxed_in": "r²SCAN", "before_relaxation": {"source": "a calculated one from the Materials Project", "space_group": "C2", "cell": {"a": 8.145, "b": 6.096, "c": 5.022, "beta": 126.35}, "sites": [["Li", "2a", 0, 0, 0], ["O", "4c", 0.0533, 0.5125, 0.6523], ["O", "4c", 0.0612, 0.9851, 0.6554], ["O", "4c", 0.143, 0.2718, 0.3496], ["O", "4c", 0.2476, 0.7639, 0.3402]]}}, "notes_on_the_results": {"notes": ["The states at the Fermi level are averaged over about 0.1 eV. Its bands overlap so little that this average may be what gives it most of them, so they and the Sommerfeld coefficient are only rough.", "The crystal's relaxation moved far from the starting structure.", "The crystal's relaxation began in space group C2 with 9 atoms in the primitive cell, and ended within 0.03 Å of the higher symmetry of space group R-3m.", "Another structure of this formula, one from the Materials Project in space group Cm, lies 4 meV per atom above the crystal, which counts as a tie, and its volume is about 2% larger.", "The magnetic order is undecided, since the lowest states are too close to rank with confidence.", "Any gap is under 0.05 eV, as the valence and conduction bands touch or nearly do. They are at most 0.01 eV apart. The crystal's O₂ or O₃ groups have unpaired electrons, which r²SCAN spreads into a band. The superoxides of K, Rb and Cs are really insulators (Kováčik et al., 2012, arXiv:1206.1423), and this crystal may well be one too."]}, "run_times": {"relaxation_and_ground_state": ["The learned potential PET-MAD, first guess at the structure, which DFT may not use (9 atoms): 11 s on 4 vCPUs (Intel Xeon).", "r²SCAN single point, 13 runs (9 atoms): from 10 s (252 k-points, light settings) to 26 s (294 k-points, spin-polarised, light settings) on 4 vCPUs (AMD EPYC), summing to 3.2 min.", "r²SCAN single point, 13 runs (spin-polarised): from 9 s to 14 s (both of those: 18 atoms, 144 k-points, light settings) on 16 vCPUs (AMD EPYC), summing to 2.3 min.", "r²SCAN relaxation, 16 runs (spin-polarised): from 11 s (9 atoms, 384 k-points, 2 steps) to 95 s (18 atoms, 192 k-points, 21 steps) on 16 vCPUs (AMD EPYC), summing to 9.2 min.", "r²SCAN single point, 4 runs (9 atoms, spin-polarised, light settings): from 69 s (288 k-points) to 2.8 min (294 k-points) on 4 vCPUs (AMD EPYC), summing to 7.8 min.", "r²SCAN single point with band energies, 5 runs (9 atoms, 384 k-points, spin-polarised): from 8 s (bands at 23 k-points) to 21 s (bands at 335 k-points) on 16 vCPUs (AMD EPYC), summing to 60 s.", "Together these used 4.1 vCPU-hours."]}}